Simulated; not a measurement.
{"title": "A matched pair for the selective deposition of Ru: Ru(cymene)(chd), with AcOH as the inhibitor, on TiN(100) and on SiO₂", "precursor": "Ru(cymene)(chd) [(1,3-cyclohexadiene)(p-cymene)ruthenium]", "inhibitor": "AcOH [acetic acid]", "co-reactant": "H₂ [hydrogen]", "series": ["Selective deposition: each precursor, after AcOH [acetic acid], on two surfaces. The first is bare TiN(100), and the second is amorphous SiO₂ with 4.1 OH per nm²", "Selective deposition: Ru(cymene)(chd) [(1,3-cyclohexadiene)(p-cymene)ruthenium], after each inhibitor, on two surfaces. The first is bare TiN(100), and the second is amorphous SiO₂ with 4.1 OH per nm²"], "method": "Plane-wave PAW DFT, on periodic slabs. Learned potentials quenched any glass and proposed the poses and paths, and r²SCAN+rVV10 refined the lowest, so it gives the structures, bond lengths and charges. The other functionals' energies are single points on those structures, with hybrids only where the slab has a gap. A lower pose or path may exist, and only a few sorts of first reaction were searched. On a layer those were up to three sorts at what is left of the surface, and one attack on the inhibitor.", "known_errors": "Such calculations failed our test of whether they predict a measured selectivity. A kinetic rule, which we fixed beforehand, turned their energies into a call of growth on one surface, on the other, or with no selectivity. It was right for 22 of 50 published cases (44%), where always saying “no selectivity” is right for 25. Of the 25 selective cases it got 6 and had 3 backwards, and it called 9 of the other 25 selective. Where all the functionals agreed it was right for 19 of 38. On 24 further cases it got 11, as does that same guess. This tests the slabs, the energies and that rule together, and says nothing of any one energy's accuracy. The simpler comparisons of rates that are given here weren't tested themselves, and neither they nor the methods' agreement should be read as a forecast of whether or where a film grows. Each surface is one small, ideal patch, which is taken to stay as it is. A rate is that of the most reactive site that was found, however scarce, so a face with few such sites can seem as reactive as one with many. Steps, grain boundaries, dirt, later reactions, the precursor's decomposition in the gas and the growth of nuclei are left out, so a ratio of first steps' rates isn't a film's selectivity. This method's transition states missed our check against measurements: r²SCAN+rVV10 put 18 of 19, mostly of small molecules on silicon and metals, lower against the gas than experiments do, and was off by 0.38 eV on average (76% of their mean size, or 3.7 decades in a rate at 250 °C), and rev-vdW-DF2 by 0.30 eV (59%). A second check judged r²SCAN+rVV10's mean errors by pass marks that we fixed beforehand. Its measurements are mostly of small molecules, and its desorptions mostly of weakly bound ones, near 200 K. The 55 free-energy barriers to desorption from metals were 22% off, mostly too high, which passes, but is no better than guessing one value for all (rev-vdW-DF2 was 30% off, mostly too low, and misses). Without Au and Ag r²SCAN+rVV10's error is 32%, which would miss. The 31 on bare oxides and graphite were 18% off, which passes (rev-vdW-DF2 was 29% off, and misses). The 20 prefactors of desorption were 1.5 decades off, mostly too high, which only just passes, but is no better than guessing one value for all. The 16 free-energy barriers to a first reaction on metals were 26% off, mostly too low, which misses (rev-vdW-DF2 was 26% off, mostly too low, and misses). The 14 free-energy barriers to a layer's decomposition on metals were 51% off, mostly too high, which misses, and is no better than guessing one value for all (rev-vdW-DF2 was 50% off, and misses). The worst was four times too high, in a perfect layer that left its fragments no free site, and 3 more layers gave no value. The 10 chances that a precursor reacts at a collision were 4.2 decades off, too high in 8, which misses, and is no better than guessing one value for all (rev-vdW-DF2 was 4.0 decades off, too high in 8, and misses). About half of those references are our estimates from the dose that saturates a face, whereas the calculation is for its best site. The 12 chances that H₂ or CH₄ reacts at a collision with a metal were 1.6 decades off, too high in 12, which passes (rev-vdW-DF2 was 1.0 decades off, too high in 10, and passes). The 43 full layers' densities were 27% off, which misses. On metals the outcome was right for 42 of 43 molecules that react on heating, and 18 of 27 that leave whole, which misses. Another 5 of its slowest cases hadn't ended. No rate was checked for a precursor of Mo, Ru or Hf, on a native oxide, or for any precursor on a layer. The SiO₂ slab isn't in its lowest form. The values here count from the slab as it was prepared, unless they say otherwise.", "definitions": "Energies are electronic ones, in eV, with no zero-point term. A binding energy, a top and a reaction energy count from the surface and the molecule apart, and are negative where they lie lower. A reaction's top is its highest saddle, or what stands in for one, and its products may lie higher still. Its barrier is that top above the whole molecule's bound state, as it's given. No barrier was searched between that state and the gas or a path's start, so the desorption barrier is taken as the binding's size. A reaction's values are those of the site where its path was followed, and its product may lie lower at another. A table of the fastest reaction's rates takes each method's own fastest at each temperature. But on a layer each reaction's way in from the gas was followed too, and gives the top where it's the harder step. A layer's loss counts from the intact layer, with any co-reactant apart. It's that of one of the better-held molecules, so a weaker one may go sooner, and the last ones later. A method that has no value for it is given r²SCAN+rVV10's in the fates. Those and the uptakes are a freshly dosed layer's, before any co-reactant. A star marks what is bound to the surface, and ·H a molecule or ligand that has taken up a hydrogen.", "rates": {"about": "Rates are by transition-state theory, from each named method's energies on r²SCAN+rVV10's structures, with a value for each temperature. The spread is the range of the methods' logarithms. rev-vdW-DF2 and optB88-vdW are close kin, so their agreement shows little. Gases are ideal, with their translation, rigid rotation, symmetry number and spin. Calculated vibrations are r²SCAN+rVV10's harmonic ones, of the whole molecule and of the surface's light atoms that it engages. A small imaginary one counts as real, and any under 50 cm⁻¹ is raised to that. Estimated vibrations come from a rule of ours, which turns a gas's rigid motions into soft vibrations and is fitted to calculated ones, so their prefactors are only typical ones. On 919 calculated states, most of them outside that fit, it misses the free energy's thermal part by 12% on average (about 13-fold in a rate at 280 °C), and by far more with bulky ligands, so it's shifted to match a like calculated state where there is one. For a bulky precursor that is bonded or reacting on an insulator's layer, that shift instead comes from fits of ours to how tightly its structure is held, made on about 4,000 calculated states. With each face left out in turn, they miss those states' thermal part by 5% on average (about threefold in a rate at 250 °C). They're less sure in the most crowded states, and at a top that is no saddle. On a conductor's layer the same fits are used, and are less sure, since they were made on insulators. They're corrected there by half of their mean miss on the clean face, for that precursor or else for others. Every site is taken to cover 0.2 nm², to match the calculated one, to ignore its neighbours and to trap each molecule that strikes it while it's empty. Desorption follows from that by detailed balance. “At once” marks a constant over kT/h, about 10¹³ s⁻¹, where this theory fails and no spread is given. A reaction's rate is how fast an unreacted site is converted for good, if that were its only reaction. A product can fall back until its by-product leaves, or until a further step uses it up, which is assumed to take a second. Only the time that a site spends unreacted is counted, so a rate can exceed that step's. A layer's group that leaves as a molecule counts as lost only once it's in the gas. An H atom that splits off an arriving molecule on a metal is assumed not to return. The rate includes the wait for a molecule, so it can't exceed the collisions, and methods that all reach that limit may still differ on the barrier. Tunnelling, other conformers and a weakly bound molecule's free gliding are left out, so the spread isn't the whole error. These are single steps on an ideal face, and not rates of growth.", "celsius": [150, 250, 350], "pressures_Pa": {"precursor": 10, "inhibitor": 100, "co-reactant": 100}}, "surfaces": {"TiN(100)": {"is": "bare TiN(100)", "work_function_eV": {"r²SCAN+rVV10": 2.79}}, "SiO₂": {"is": "amorphous SiO₂ with 4.1 OH per nm²", "note": "This is one patch of 1.5 nm² of one glass, whose sites differ from each other and from other patches'. It has strained small rings, and hollows about 5 Å deep.", "slab's_band_edges_from_the_vacuum_eV": {"r²SCAN+rVV10": {"highest_filled": -8.15, "lowest_empty": -1.93}, "HSE06-D3(BJ)": {"highest_filled": -9.09, "lowest_empty": -1.75}}}}, "precursor_on_the_clean_surfaces": {"SiO₂": {"cell": "1.45 nm², 101 atoms before the gas, 1×1 k-points and 540 eV", "whole_molecule": {"held_by": "no bond or hydrogen bond, going by distances", "shortest_distances_Å": {"its Ru to the face's H": 2.72}, "its_most_stretched_bond": "Ru–C, by 3%", "bader_charge_of_the_bound_molecule_e": 0.1, "binding_energy_eV": {"r²SCAN+rVV10": -1.28, "rev-vdW-DF2": -1.12, "optB88-vdW": -1.56, "HSE06-D3(BJ)": -1.37, "ωB97M-V": -1.41, "spread": "0.44 eV (34%)"}, "vibrations": "calculated"}, "fastest_reaction_by_r²SCAN+rVV10_at_250_C": {"equation": "O–H* + Ru(cymene)(chd) → O–Ru(cymene)(chd·H)*", "doubts": ["Some of these results are doubtful; see the notes after them."], "sort": "addition of the face's O–H to its chd ligand and its Ru", "lengths_at_its_top_Å": {"O–H, parting": 2.16, "H–C, forming": 1.1, "Ru–O, forming": 3.05}, "bader_charge_of_the_gas's_atoms_at_its_end_e": 0.79, "reaction_energy_eV": {"r²SCAN+rVV10": -1.26, "rev-vdW-DF2": -1.03, "optB88-vdW": -1.51, "HSE06-D3(BJ)": -1.16, "ωB97M-V": -1.32, "spread": "0.48 eV (38%)"}, "vibrations": "calculated", "log10_prefactor_per_second_at_250_C": 12.0, "notes_on_the_results": {"doubts": ["By r²SCAN+rVV10 at 250 °C its product mostly falls back, so its rate rests on the assumed further step, and would be higher if that is quicker.", "Its saddle is very loose, or another motion's."]}}, "other_reactions": [{"equation": "O–H* + Ru(cymene)(chd) → O–Ru(chd)(cymene·H)*", "doubts": ["Some of these results are doubtful; see the notes after them."], "notes_on_the_results": {"doubts": ["At 250 °C its product mostly falls back.", "A path with a saddle 0.20 eV lower was passed over, for its poorer product or its other stages.", "Its reaction energy is that of a lower form of the product, to which no way was calculated."]}}, {"equation": "Ru(cymene)(chd) → Ru(cymene)* + chd, with further changes of bonds", "doubts": ["Some of these results are doubtful; see the notes after them."], "notes_on_the_results": {"doubts": ["Its saddle is very loose, or another motion's.", "Bonds other than its own changed too, and the energies include that."]}}]}}, "inhibitor_on_the_clean_surfaces": {"TiN(100)": {"doubts": ["Some of these results are doubtful; see the notes after them."], "whole_molecule": {"held_by": "1 bond between its O and the face's Ti and 1 hydrogen bond between its H and the face's N", "shortest_distances_Å": {"its O to the face's Ti": 2.17, "its H to the face's N": 1.56}, "its_most_stretched_bond": "O–H, by 9%", "bader_charge_of_the_bound_molecule_e": -0.11, "binding_energy_eV": {"r²SCAN+rVV10": -1.21, "rev-vdW-DF2": -1.04, "optB88-vdW": -1.12, "spread": "0.17 eV (14%)"}, "vibrations": "calculated", "desorption": {"log10_prefactor_per_second_at_250_C": 17.2, "log10_rate_constant_per_second": {"r²SCAN+rVV10": [3.3, 5.9, 7.7], "rev-vdW-DF2": [5.2, 7.5, 9.1], "optB88-vdW": [4.4, 6.8, 8.5], "spread": [1.9, 1.6, 1.4]}}}, "fastest_reaction_by_r²SCAN+rVV10_at_250_C": {"equation": "AcOH → OAc* + H*, by O–H scission, with the H going to the face's N", "sort": "scission of its O–H bond at the face's N", "lengths_at_its_top_Å": {"O–H, parting": 1.17, "H–N, forming": 1.35}, "bader_charge_of_the_gas's_atoms_at_its_end_e": -0.4, "reaction_energy_eV": {"r²SCAN+rVV10": -1.87, "rev-vdW-DF2": -1.57, "optB88-vdW": -1.7, "spread": "0.30 eV (16%)"}, "vibrations": "calculated"}, "notes_on_the_results": {"doubts": ["The program warned of the electronic state or energy of the bound molecule (density in vacuum)."]}}, "SiO₂": {"cell": "1.45 nm², 101 atoms before the gas, 1×1 k-points and 540 eV", "whole_molecule": {"held_by": "2 hydrogen bonds between its O and the face's H and 1 hydrogen bond between its H and the face's O", "shortest_distances_Å": {"its O to the face's H": 1.74, "its H to the face's O": 1.82}, "bader_charge_of_the_bound_molecule_e": 0.03, "binding_energy_eV": {"r²SCAN+rVV10": -1.1, "rev-vdW-DF2": -1.05, "optB88-vdW": -1.18, "HSE06-D3(BJ)": -1.12, "ωB97M-V": -1.06, "spread": "0.13 eV (12%)"}, "vibrations": "calculated", "desorption": {"log10_prefactor_per_second_at_250_C": 17.8, "log10_rate_constant_per_second": {"r²SCAN+rVV10": [5.9, 8.2, 9.7], "rev-vdW-DF2": [6.5, 8.7, 10.1], "optB88-vdW": [4.9, 7.4, 9.0], "HSE06-D3(BJ)": [5.7, 8.0, 9.6], "ωB97M-V": [6.4, 8.6, 10.0], "spread": [1.6, 1.1]}}}, "fastest_reaction_by_r²SCAN+rVV10_at_250_C": {"equation": "OH* + AcOH → OAc* + H₂O", "sort": "condensation of its O–H with the face's O–H group", "lengths_at_its_top_Å": {"O–H, parting": 1.17, "Si–O, parting": 1.78, "H–O, forming": 1.22, "Si–O, forming": 1.84}, "reaction_energy_with_the_by_product_in_the_gas_eV": {"r²SCAN+rVV10": 0.02, "rev-vdW-DF2": 0.08, "optB88-vdW": -0.01, "HSE06-D3(BJ)": 0.03, "ωB97M-V": -0.02, "spread": "0.10 eV"}, "the_same_with_the_product_settled_to_a_lower_form_which_the_rates_do_not_use_eV": {"r²SCAN+rVV10": -0.14, "rev-vdW-DF2": -0.14, "optB88-vdW": -0.2, "HSE06-D3(BJ)": -0.17, "ωB97M-V": -0.16, "spread": "0.06 eV (43%)"}, "desorption_barrier_of_the_by_product_eV": {"r²SCAN+rVV10": 0.55, "rev-vdW-DF2": 0.53, "optB88-vdW": 0.59, "HSE06-D3(BJ)": 0.54, "ωB97M-V": 0.48, "spread": "0.11 eV (20%)"}, "vibrations": "calculated", "log10_prefactor_per_second_at_250_C": 12.2}, "other_reactions": [{"equation": "AcOH → OAc* + H*, by O–H scission, opening one of the face's Si–O bonds", "doubts": ["Its top is the highest structure on the lowest way through all that DFT's search calculated, and may be no true saddle.", "Some of these results are doubtful; see the notes after them."], "r²SCAN+rVV10": {"reaction_energy_eV": -0.92}, "notes_on_the_results": {"doubts": ["At 250 °C its product mostly falls back.", "Its top has no imaginary vibration among the atoms that were moved, so it's very flat, or needs more of the face to move."]}}]}}, "inhibitor_layers": {"TiN(100)": {"form": "a layer of C₂H₃O₂ from AcOH, held by O–Ti bonds (AcOH → C₂H₃O₂* + ½ H₂)", "molecules_in_the_cell": 10, "molecules_per_nm2": 5.6, "height_Å": 4.5, "bonds_to_the_face": {"O–Ti": {"for_each_molecule": 2.0, "mean_Å": 2.05}}, "share_of_the_face_hidden_from_above": 0.87, "widest_opening_from_above_Å": 1.7, "widest_opening_with_one_missing_Å": 4.1, "energy_of_adding_the_first_eV": {"r²SCAN+rVV10": -2.52, "rev-vdW-DF2": -2.22, "optB88-vdW": -2.38, "spread": "0.30 eV (12%)"}, "loss_by_heat": {"equation": "C₂H₃O₂* → C₂H₃O* + O*", "doubts": ["An acid's layer on a metal may also decompose by C–H scission, which wasn't searched, and so may go far sooner than this.", "Some of these results are doubtful; see the notes after them."], "reaction_energy_eV": {"r²SCAN+rVV10": 1.97, "rev-vdW-DF2": 2.08, "optB88-vdW": 1.93, "spread": "0.15 eV (8%)"}, "vibrations": "calculated and estimated", "log10_rate_of_crossing_its_top_per_molecule_per_second": {"r²SCAN+rVV10": [-13.0, -7.9, -4.5], "rev-vdW-DF2": [-13.8, -8.6, -5.1], "optB88-vdW": [-12.5]}, "notes_on_the_results": {"doubts": ["By r²SCAN+rVV10 at 250 °C its product mostly falls back, so its rate of crossing is an upper limit on its decomposing by this path.", "In C₂H₃O₂* → C₂H₃O* + O* nothing was followed to the gas. Its products lie where the path ended, which may be far above their lowest places. So the molecule may decompose nearly as fast as it crosses that top."]}}, "loss_by_H₂": {"equation": "C₂H₃O₂* + H₂ → AcOH + H*", "doubts": ["Some of these results are doubtful; see the notes after them."], "note": "In r²SCAN+rVV10 its top is crossed far faster than this, and the rate is set by the escape of what leaves.", "reaction_energy_with_the_by_product_adsorbed_eV": {"r²SCAN+rVV10": 1.04, "rev-vdW-DF2": 1.06, "optB88-vdW": 1.09, "spread": "0.05 eV (5%)"}, "reaction_energy_with_the_by_product_in_the_gas_eV": {"r²SCAN+rVV10": 2.88, "rev-vdW-DF2": 2.73, "optB88-vdW": 2.93, "spread": "0.20 eV (7%)"}, "vibrations": "calculated", "log10_rate_per_molecule_per_second": {"r²SCAN+rVV10": [-26.1, -19.5, -15.0], "rev-vdW-DF2": [-24.4, -18.1, -13.8], "optB88-vdW": [-26.7, -20.0, -15.4], "spread": [2.3, 1.9, 1.6]}, "notes_on_the_results": {"doubts": ["Another proposed path, which might be lower, came to nothing in DFT.", "Its saddle is very loose, or another motion's."]}}}, "SiO₂": {"form": "a layer of C₂H₃O₂ from AcOH, held by O–Si bonds, in place of some of the face's OH (AcOH + OH* → C₂H₃O₂* + H₂O)", "molecules_in_the_cell": 5, "molecules_per_nm2": 3.4, "height_Å": 2.2, "bonds_to_the_face": {"O–Si": {"for_each_molecule": 1.0, "mean_Å": 1.65}}, "hydrogen_bonds": {"the face's O–H to its O": {"for_each_molecule": 0.2, "mean_Å": 1.73}}, "share_of_the_face_hidden_from_above": 0.6, "widest_opening_from_above_Å": 4.5, "widest_opening_with_one_missing_Å": 7.0, "face's_protons_left_in_the_cell": {"O–H": 1}, "energy_of_adding_the_first_eV": {"r²SCAN+rVV10": -0.14, "rev-vdW-DF2": -0.14, "optB88-vdW": -0.2, "HSE06-D3(BJ)": -0.17, "ωB97M-V": -0.16, "spread": "0.06 eV (43%)"}, "loss_by_heat": {"equation": "C₂H₃O₂* + H* → AcOH", "doubts": ["Some of these results are doubtful; see the notes after them."], "reaction_energy_with_the_by_product_in_the_gas_eV": {"r²SCAN+rVV10": 1.58, "rev-vdW-DF2": 1.35, "optB88-vdW": 1.54, "HSE06-D3(BJ)": 1.57, "ωB97M-V": 1.6, "spread": "0.25 eV (16%)"}, "vibrations": "calculated", "log10_rate_per_molecule_per_second": {"r²SCAN+rVV10": [0.2, 3.3, 5.2], "rev-vdW-DF2": [2.6, 4.8, 6.3], "optB88-vdW": [0.8, 3.9, 5.8], "HSE06-D3(BJ)": [0.0, 2.8, 4.6], "ωB97M-V": [0.0, 3.3, 5.2], "spread": [2.6, 2.0, 1.7]}, "notes_on_the_results": {"doubts": ["The step C₂H₃O₂* + H* → AcOH uses up a cell's 1 remaining acidic H, so by itself it can take at most 1 of its 5 molecules, and only thins the layer.", "The layer is crowded, in that its weakest molecule gains 0.3 eV less than a lone one in r²SCAN+rVV10. Any one molecule's loss can relieve that, so a fast loss may only thin the layer."]}}, "loss_by_H₂": {"equation": "C₂H₃O₂* + H₂ → AcOH + H*", "doubts": ["Some of these results are doubtful; see the notes after them."], "reaction_energy_with_the_by_product_in_the_gas_eV": {"r²SCAN+rVV10": 1.15, "rev-vdW-DF2": 1.04, "optB88-vdW": 1.22, "HSE06-D3(BJ)": 1.04, "ωB97M-V": 1.14, "spread": "0.18 eV (16%)"}, "vibrations": "calculated", "log10_rate_per_molecule_per_second": {"r²SCAN+rVV10": [-16.6, -12.8, -10.3], "rev-vdW-DF2": [-16.5, -12.8, -10.2], "optB88-vdW": [-17.3, -13.4, -10.8], "HSE06-D3(BJ)": [-16.8, -13.0, -10.4], "ωB97M-V": [-18.7, -14.5, -11.7], "spread": [2.2, 1.7, 1.5]}, "notes_on_the_results": {"doubts": ["The layer is crowded, in that its weakest molecule gains 0.3 eV less than a lone one in r²SCAN+rVV10. Any one molecule's loss can relieve that, so a fast loss may only thin the layer."]}}}}, "precursor_on_a_full_layer": {"TiN(100)": {"cell": "1.78 nm², with 230 atoms in the slab and its layer, 2×2 k-points and a cutoff of 540 eV", "whole_molecule": {"held_by": "no bond or hydrogen bond, going by distances", "shortest_distances_Å": {"its C to an inhibitor's H": 2.57}, "height_of_its_Ru_above_the_undisturbed_layer's_highest_heavy_atom_Å": 3.2, "bader_charge_of_the_bound_molecule_e": 0.02, "binding_energy_eV": {"r²SCAN+rVV10": -0.68, "rev-vdW-DF2": -0.5, "optB88-vdW": -0.83, "spread": "0.33 eV (49%)"}, "vibrations": "estimated", "desorption": {"log10_rate_constant_per_second": {"r²SCAN+rVV10": [12.2, "at once", "at once"], "rev-vdW-DF2": ["at once", "at once", "at once"], "optB88-vdW": [10.4, 12.0, "at once"]}}}}}, "precursor_on_a_layer_with_one_molecule_missing": {"TiN(100)": {"cell": "1.78 nm², with 223 atoms in the slab and its layer, 2×2 k-points and a cutoff of 540 eV", "whole_molecule": {"held_by": "no bond or hydrogen bond, going by distances", "shortest_distances_Å": {"its H to the face's Ti": 2.51}, "height_of_its_Ru_above_the_undisturbed_layer's_highest_heavy_atom_Å": 1.6, "bader_charge_of_the_bound_molecule_e": 0.01, "binding_energy_eV": {"r²SCAN+rVV10": -1.1, "rev-vdW-DF2": -0.87, "optB88-vdW": -1.27, "spread": "0.40 eV (36%)"}, "vibrations": "estimated", "desorption": {"log10_prefactor_per_second_at_250_C": 18.9, "log10_rate_constant_per_second": {"r²SCAN+rVV10": [10.9], "rev-vdW-DF2": [9.9, 11.6, 12.8], "optB88-vdW": [5.2, 7.8, 9.6]}}}}, "SiO₂": {"note": "These take the layer as given, though r²SCAN+rVV10 doesn't show it to stay at 150 or 250 or 350 °C.", "cell": "1.45 nm², with 121 atoms in the slab and its layer, 1×1 k-points and a cutoff of 540 eV", "not_searched": ["The clean face's reaction O–H* + Ru(cymene)(chd) → O–Ru(chd)(cymene·H)* wasn't searched here."], "whole_molecule": {"held_by": "no bond or hydrogen bond, going by distances", "shortest_distances_Å": {"its H to the face's Si": 2.86}, "height_of_its_Ru_above_the_undisturbed_layer's_highest_heavy_atom_Å": 0.2, "bader_charge_of_the_bound_molecule_e": 0.03, "binding_energy_eV": {"r²SCAN+rVV10": -0.85, "rev-vdW-DF2": -0.79, "optB88-vdW": -1.2, "HSE06-D3(BJ)": -0.94, "ωB97M-V": -0.97, "spread": "0.41 eV (48%)"}, "vibrations": "estimated", "desorption": {"log10_prefactor_per_second_at_250_C": 18.9, "log10_rate_constant_per_second": {"r²SCAN+rVV10": [10.1, 11.8, 13.0], "rev-vdW-DF2": [10.9, 12.4, "at once"], "optB88-vdW": [5.9, 8.4, 10.1], "HSE06-D3(BJ)": [9.1, 11.0, 12.2], "ωB97M-V": [8.7, 10.7, 12.0], "spread": [5.0, 4.0, null]}}}, "fastest_reaction_by_r²SCAN+rVV10_at_250_C": {"equation": "O–H* + Ru(cymene)(chd) → O–Ru(cymene)(chd·H)*", "doubts": ["Some of these results are doubtful; see the notes after them."], "sort": "addition of the face's O–H to its chd ligand and its Ru", "lengths_at_its_top_Å": {"O–H, parting": 1.42, "H–C, forming": 1.35, "Ru–O, forming": 3.2}, "reaction_energy_eV": {"r²SCAN+rVV10": -0.3, "rev-vdW-DF2": -0.13, "optB88-vdW": -0.69, "HSE06-D3(BJ)": -0.2, "ωB97M-V": -0.39, "spread": "0.56 eV (187%)"}, "vibrations": "calculated and estimated", "log10_prefactor_per_second_at_250_C": 12.5, "notes_on_the_results": {"doubts": ["By r²SCAN+rVV10 at 250 °C its product mostly falls back, so its rate rests on the assumed further step, and would be higher if that is quicker."]}}}}}